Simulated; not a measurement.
{"formula": "V2Ru3Ir3", "space_group": "Pm", "property": "orbital make-up of the electronic states", "method": {"name": "r²SCAN, with Löwdin's projections of the states", "program": "our DFT code", "known_error": "In our tests on 61 crystals, our DFT code and VASP agreed within 0.05 eV on a centre and 1 point on a share nine times in ten, but another choice of orbitals often changes a share by 10 to 60% of itself, and typically moves a centre by 0.1 eV, or by 0.3 for an early metal's d and 0.7 for a metal's p."}, "notes": ["Our DFT code projects the states on free atoms' orbitals, made orthogonal by Löwdin's method, and our own script averages over energy, so counts and shares are approximate.", "A shell's centre is the mean energy of the middle 80% of its filled states, over all its element's atoms, and its marks are the means around their 10% and 90% points. Its count includes its share of the bonds, so a formally empty shell has one too.", "Energies are from the Fermi level, and states are counted down to −12 eV, or −17 for V 3d. A shell may have gaps between its marks, so its centre is a mean and needn't be a level. Weight in a distant band can pull a mark far out, and the centre too.", "Densities of states are of both spins, and are converged to about 5%, except beside narrow peaks and in dips. Those at the Fermi level are averaged over about 0.1 eV, so beside a steep edge they take in its tail.", "The rest of the states lies in shells that aren't named, such as most elements' outer s, or in no orbital, as between the atoms. Most metals' empty p shells aren't projected on, so their neighbours' counts and shares take in part of that weight.", "These states are calculated without spin–orbit coupling, which would split Ir 5d."], "values": {"filled_shells": {"V 3d": {"electrons_per_atom": 3.8, "centre_eV": -2.04, "lower_mark_eV": -5.2, "upper_mark_eV": -0.2}, "Ru 4d": {"electrons_per_atom": 7.2, "centre_eV": -2.95, "lower_mark_eV": -5.6, "upper_mark_eV": -0.7}, "Ir 5d": {"electrons_per_atom": 7.8, "centre_eV": -3.57, "lower_mark_eV": -5.8, "upper_mark_eV": -1.0}}, "states_at_the_fermi_level_per_eV_per_atom": 0.89, "mean_states_per_eV_per_atom_in_ranges_from_the_fermi_level": {"−1.5 to 0 eV": 1.14, "−0.3 to 0 eV": 1.3, "0 to 0.3 eV": 0.72, "0 to 1.5 eV": 0.68}, "shares_at_the_fermi_level_percent": {"V 3d": 38, "Ru 4d": 32, "Ir 5d": 18, "the rest": 13}, "states_at_the_fermi_level_per_eV_per_atom_of_its_element": {"V 3d": 1.35, "Ru 4d": 0.76, "Ir 5d": 0.42}}, "structure": {"cell": {"a": 5.411, "b": 4.281, "c": 5.421, "beta": 119.95}, "sites": [["V", "1a", 0, 0, 0], ["V", "1b", 0.3428, 0.5, 0.6733], ["Ru", "1a", 0.5053, 0, 0.9978], ["Ru", "1a", 0.5075, 0, 0.5124], ["Ru", "1b", 0.8366, 0.5, 0.6754], ["Ir", "1a", 0.0069, 0, 0.5066], ["Ir", "1b", 0.3358, 0.5, 0.1678], ["Ir", "1b", 0.8359, 0.5, 0.1646]], "relaxed_in": "r²SCAN", "starting_structure": "a calculated one from the Open Quantum Materials Database"}, "ground_state": {"method": "r²SCAN", "program": "our DFT code", "energy_above_hull_meV_per_atom": 3, "magnetic_order": "none"}, "notes_on_the_results": {"notes": ["Within 1.5 eV of the Fermi level the density of states, per eV and atom and averaged over about 0.1 eV, is highest (1.39) at the upper end of that range. Within 1.5 eV of the Fermi level it is lowest (0.44) at +0.65 eV."]}, "run_times": {"this_property": ["Our DFT code, r²SCAN single point with density of states (8 atoms, 8×8×8 k-mesh, 2,940-point k-mesh for the density of states): 70 s on 16 vCPUs (AMD EPYC)."]}}